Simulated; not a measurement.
{"formula": "GdMgIn", "space_group": "P-62m", "property": "Mössbauer parameters", "of": {"nucleus": "155Gd"}, "method": {"name": "r²SCAN", "program": "dft", "known_error": "In our tests its isomer shifts missed 17 measured ones by 0.02 mm/s on average, of a range of 0.7."}, "notes": ["The parameters are for atoms at rest. Velocities are for the γ ray of 86.5 keV. The coupling is eQVzz, for the ground level's tabulated quadrupole moment Q of +1270 mb (Stone, IAEA, INDC(NDS)-0833, 2021).", "The isomer shift is against a source in SmPd₃, from the density at the nucleus by a straight line that is fitted to the measured shifts of 17 sites. Thirteen of those sites are in closely related silicides, and none is in an oxide. In our tests on three metals, Vzz was 0.4 to 1.6 times the measured one.", "Spin–orbit coupling is left out, which can move the gradients at and beside Gd and In. In our tests it moved some heavy elements' by next to nothing, and Bi's in Bi₂Se₃ by over half.", "The gradients are those of the magnetic state, whose order, uneven filling of the orbitals or slight distortion can give a site a gradient or an asymmetry that the structure's symmetry forbids.", "Where the asymmetry is near 1, the signs and Vzz's axis say little.", "A range runs over a site's atoms, which the magnetic state makes differ.", "The remaining notes are on the crystal's structure and ground state.", "r²SCAN can choose the wrong magnetic order in a metal."], "caution": "The crystal's structure or ground state is in some doubt; see the notes after the results.", "structure": {"cell": {"a": 7.581, "c": 4.692}, "sites": [["Gd", "3f", 0.4322, 0, 0], ["Mg", "3g", 0.7586, 0, 0.5], ["In", "1a", 0, 0, 0], ["In", "2d", "1/3", "2/3", 0.5]], "relaxed_in": "r²SCAN", "starting_structure": "a calculated one from the Materials Project"}, "values": {"sites": {"Gd": {"isomer_shift_mm_per_s": 0.44, "quadrupole_coupling_mm_per_s": {"from": -5.33, "to": -5.17}, "Vzz_1e21_V_per_m2": {"from": -12.1, "to": -11.7}, "asymmetry": 0.94, "Vzz_axis": "at right angles to c"}}}, "ground_state": {"method": "r²SCAN", "program": "dft", "energy_above_hull_meV_per_atom": 0, "magnetic_order": "antiferromagnetic"}, "notes_on_the_results": {"notes": ["No hyperfine field is given, since in our tests at Eu and Gd its contact part was 3 to 8 times the whole measured field.", "The remaining notes are on the crystal's structure and ground state.", "In its magnetic order, a distortion strains the crystal by up to 0.2% and shifts atoms by up to 0.01 Å, which is averaged out in the structure that is given."]}, "run_times": {"this_property": ["r²SCAN single point with electric field gradients, 2 runs (18 atoms, spin-polarised): 69 s (192 k-points) and 2.0 min (432 k-points) on 16 vCPUs (AMD EPYC)."]}}